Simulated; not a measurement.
{"formula": "MoS2", "space_group": "P6_3/mmc", "property": "doping limits", "method": {"name": "r²SCAN+rVV10 supercells of the charged native defects, at one k-point, corrected for their size, and set against HSE06's band edges, with the energies of some that come near setting a limit from a larger supercell of 114 atoms", "program": "VASP 6.6.1, with our DFT code for the band edges and the permittivity, and pydefect 0.10.1 for the correction", "known_error": "Where two crystals' limits differed by 0.75 eV or more, the one with the lower value had reached the higher measured carrier density in 26 of 26 p-type pairs, mostly against three oxides, and 36 of 47 n-type ones, and in wide gaps the limits can be too hopeful by 0.7 eV or more."}, "notes": ["The limits are from vacancies of Mo and S; interstitial Mo and S; the antisites S on Mo and Mo on S. Net charges are in brackets, with any spin. With its electrons paired, each is taken at its usual charges, or, if it has none, at growing charges of both signs, up to one that is too great for it, and beyond 4 only as far as its ions' full charges lead. Unpaired electrons are tried where one of those states has a level for them. A listed state needn't be the defect's stable one anywhere in the gap, and at a high charge may include carriers that the host traps beside it. The supercell has 54 atoms, and its images lie 9.5 Å apart. There, at one mean-value k-point, away from Γ, VASP relaxed 53 defect structures with PBEsol, and then, with r²SCAN+rVV10, each defect's best at each charge that it held. A relaxation stops, often at its first step in the second functional, once it is predicted to gain under 4 meV more in the first or 8 meV in the second, and that gain is counted. One that runs out of steps may have up to 50 meV left. The size correction (after Kumagai and Oba) uses a static permittivity of 5.8 to 14.8 by axis.", "A limit is the Fermi level at which the first of these native defects costs nothing, and says nothing of whether a dopant dissolves or is shallow."], "caution": "The crystal's structure or ground state is in some doubt; see the notes after the results.", "values": {"host_band_gap_eV": 1.47, "p_type_limit_above_valence_band_eV": -1.69, "n_type_limit_below_conduction_band_eV": -1.05, "growth_for_these_limits": "the best for each doping"}, "structure": {"cell": {"a": 3.173, "c": 12.435}, "sites": [["Mo", "2c", "1/3", "2/3", 0.25], ["S", "4f", "1/3", "2/3", 0.6249]], "relaxed_in": "r²SCAN+rVV10", "starting_structure": "a measured one from the Crystallography Open Database"}, "ground_state": {"method": "r²SCAN+rVV10", "program": "our DFT code", "energy_above_hull_meV_per_atom": 0, "magnetic_order": "none"}, "notes_on_the_results": {"notes": ["Aligned by the mean electrostatic potential, HSE06's valence-band top lies 0.28 eV below r²SCAN+rVV10's, and its conduction-band bottom 0.18 eV above r²SCAN+rVV10's, whose gap is 1.02 eV with the supercell's settings. The chemical potentials are bounded by the crystal's competing phases, calculated in our DFT code with r²SCAN+rVV10 at 0 K. Any lower form of its own formula is ignored.", "With r²SCAN+rVV10, VASP also relaxed the defects that come within 0.2 eV of setting a limit in a larger supercell, of 114 atoms whose images lie 13.8 Å apart, and corrected them likewise. That changed their energies by +0.46 eV for interstitial Mo (3+, spin 3/2), +0.73 eV for interstitial Mo (4+), −0.23 eV for the S vacancy (2−, spin 1) and +0.28 eV for the Mo vacancy (4−). The results include those changes, while the structures and the other defects' energies are the first cell's. The first cell alone gave a p-type limit of −1.54 eV and an n-type limit of −1.07 eV. In our tests, doubling the cell once more moved such defects' pinning levels by 0.03 eV on average, either way, and by 0.16 at most.", "p-type limit: −1.69 eV, counted from the valence-band top into the gap, and so inside the band. Only with the Fermi level there would interstitial Mo (3+, spin 3/2) cost nothing. This is in the growth that favours p-type doping most, with chemical potentials, counted from the elements at 0 K, of −2.97 eV for Mo and 0.00 eV for S, in equilibrium with elemental S.", "In that growth, with the Fermi level at the valence-band top, the formation energies, in the order in which the donors would pin it, are 5.07 eV for interstitial Mo (3+, spin 3/2), 6.91 eV for interstitial Mo (4+), 8.49 eV for Mo on S (3+, spin 1/2), 5.89 eV for interstitial Mo (2+), 8.02 eV for Mo on S (2+), 6.36 eV for interstitial Mo (+, spin 1/2) and 7.12 eV for Mo on S (+, spin 1/2). Where a defect costs more at a greater charge, by these energies it never takes that charge with the Fermi level in the gap. For a lower form of Mo on S (3+, spin 1/2) there is only a rough estimate from PBEsol, by which it would pin the Fermi level later. Interstitial Mo (3+, spin 3/2) has 6 S at 2.45 Å.", "n-type limit: −1.05 eV, counted from the conduction-band bottom into the gap, and so inside the band. Only with the Fermi level there would the S vacancy (2−, spin 1) and the Mo vacancy (4−) cost nothing. This is in the growth that favours n-type doping most, with chemical potentials, counted from the elements at 0 K, of −1.92 eV for Mo and −0.53 eV for S.", "In that growth, with the Fermi level at the conduction-band bottom, the formation energies, in the order in which the acceptors would pin it, are 2.10 eV for the S vacancy (2−, spin 1), 4.20 eV for the Mo vacancy (4−), 3.82 eV for the Mo vacancy (3−, spin 1/2), 6.21 eV for Mo on S (4−), 3.58 eV for interstitial S (2−), 2.17 eV for the S vacancy (−, spin 1/2), 4.35 eV for S on Mo (2−), 6.56 eV for Mo on S (2−), 3.94 eV for interstitial S (−, spin 1/2), 4.47 eV for S on Mo (−, spin 1/2) and 5.67 eV for Mo on S (−, spin 3/2). Where a defect costs more at a greater charge, by these energies it never takes that charge with the Fermi level in the gap. Around the S vacancy (2−, spin 1), its 3 nearest Mo (at first 2.40 Å away) move by under 0.05 Å on average.", "The S vacancy (2+), the S vacancy (+), interstitial Mo (5+), S on Mo (2+), S on Mo (+) and Mo on S (4+) are left out, since each doesn't hold that charge here, and takes electrons from the valence band or from distant atoms. S on Mo (4−), S on Mo (3−) and Mo on S (3−) are left out, since each doesn't hold that charge here, and gives electrons to the conduction band or to distant atoms. Whether a defect holds a charge was tested only in PBEsol or r²SCAN, so a state that is left out might be held with the Fermi level between r²SCAN's band edge and HSE06's. Both limits lie beyond r²SCAN's own band edges, so such a state could pin the Fermi level sooner. A hole or an electron in a wide orbital that is made of a band's own states is taken to move with that band's edge from r²SCAN to HSE06. The formation energies above include that change, which is 0.56 eV for Mo on S (2+), 0.56 eV for Mo on S (3+, spin 1/2) and 0.35 eV for Mo on S (4−). Far inside a band, a charge state that wasn't calculated can form first. So may one that the defect doesn't hold at the band's edge. Such a limit can therefore be too hopeful, by up to about 1 eV.", "The remaining notes are on the crystal's structure and ground state.", "At its size, the gap in r²SCAN+rVV10 is typically 20 to 40% too narrow, by our tests, and can be under half the real one."]}, "run_times": {"this_property": ["Our DFT code, r²SCAN single point, 2 runs (6 atoms): 4 s (98 k-points) and 9 s (432 k-points) on 4 vCPUs (Intel Xeon).", "Our DFT code, r²SCAN single point with band energies, 4 runs (6 atoms): from 7 s (98 k-points, bands at 8 k-points) to 11 s (98 k-points, bands at 79 k-points) on 4 vCPUs (Intel Xeon), summing to 34 s.", "Our DFT code, HSE06 single point with band energies (6 atoms, 243 k-points, bands at 4 k-points): 47 s on 16 vCPUs (Intel Xeon).", "Our DFT code, r²SCAN DFPT Γ-point phonons, permittivity and Born charges with their ground state (6 atoms, 243 k-points, 243-point k-mesh for the density and further k-points of its own for the field's response): 12 s on 16 vCPUs (Intel Xeon).", "pydefect, finite-size charge corrections, 82 runs: 2 to 3 s each on 4 vCPUs, summing to 3.2 min.", "Its runs, timed or not, include those on the perfect crystal, and any on an element, but not those behind its hull of competing phases."]}}